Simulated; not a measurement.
{"material": "RhIn on GaN(000-1)", "family": "contacts to nitride semiconductors", "design": {"semiconductor": "GaN", "face": "(000-1)", "contact": "RhIn"}, "name": "RhIn on GaN(000-1)", "semiconductor": "GaN", "semiconductor_face": "(000-1)", "contact": "RhIn", "contact_structure": "relaxed from COD 1539275", "contact_space_group": "Pm-3m", "spin": "none, so any magnetic order is left out", "terminating_element": null, "segregated_element": null, "method": "Periodic cells of alternating semiconductor and contact, each with two interfaces and its own orientation of the contact, which takes the strain. The learned potential PET-MAD chose each cell's endings and arrangement. Our DFT code then relaxed all but the semiconductor's middle in r²SCAN (PAW, 480 eV). A barrier joins r²SCAN's Fermi level to the bulk's HSE06 band edges through the electrostatic potential in that middle, with spin–orbit coupling in the valence edge. It is the named face's, and the interface energy is the mean of that face's and the opposite one's. The interface energy is against the bulk semiconductor and the strained contact, whose strain energy is the learned potential's, at the chemical potentials given, which are in the middle of any range that is left free, and against the pure element for any added atoms. That with no reservoir has each cell at the potentials that favour it least, of those that the two crystals allow. A relaxation has settled once its forces are under 0.12 eV/Å and the next step promises under 0.03 eV, or once they are under 0.35 eV/Å and two steps have gained under 0.03 eV.", "check_against_measurements": {"summary": "This method failed its comparison with measurements on such contacts. Against published electron barriers of 13 contacts on GaN and AlN, it was 1.16 eV off (root mean square), though studies of n-type and p-type layers differ by more than that among themselves. Within one study, the difference between two contacts was 1.00 eV off, which is worse than the 0.42 eV of predicting none. AlGaN₂, BN, most compounds and interface energies are unchecked. That comparison came before the search was made to favour stoichiometric faces, and a rerun of most of its cases was still worse than predicting none. The calculated gaps of GaN and AlN are 3.15 and 5.61 eV, against a measured 3.43 (Liu et al., MRS Proceedings) and 6.02 (Physical Review B 82, 075208, 2010). So these values are this method's, and aren't known to be a real contact's.", "properties": {}}, "notes": ["with one cell, the barrier is that of the arrangement found, and another search could give a different one", "on this polar face the barrier is rough, as the potential's slope in the semiconductor's middle is followed in a straight line to the face", "every interface is clean and at 0 K; the search lets the outer 3 to 4 Å of each crystal mix, which for a reactive metal can take up most or all of the contact, as that may be only 11 Å thick", "the search is short and can miss the lowest arrangement, and the barriers have no image lowering or band bending", "the k-mesh is shifted to leave out the zone's centre, so states at a band's very edge aren't sampled; a negative barrier means that the Fermi level lies in the band, and its size is rough", "VASP supplied the band edges' small steps from the k-mesh to the true extrema, and the spin–orbit shift", "in choosing the cells, any more or less N than a stoichiometric face has was priced at whichever end of the semiconductor's range of chemical potentials favours it least", "the search could add or remove outer atoms, so the element that meets the contact needn't be the one that usually ends this face"], "electron_barrier_eV": 1.76, "hole_barrier_eV": 1.39, "hse06_band_gap_eV": 3.15, "interface_energy_J_per_m2": 1.55, "interface_energy_with_no_reservoir_J_per_m2": 1.82, "values_are": "means over the cells", "cells_without_a_result": 0, "barrier_standard_error_eV": 0.27, "barrier_standard_error_is": "from the 0.27 eV by which such a contact's cells usually scatter", "chemical_potentials_against_the_elements_eV": {"Ga": -0.65, "N": -0.65, "Rh": -0.52, "In": -0.52}, "cells": [{"contact_face": "(111)", "contact_strains_percent": [-6.9, -6.9], "area_angstrom2": 61.6, "formula": "Ga63In26N63Rh22", "electron_barrier_eV": 1.76, "hole_barrier_eV": 1.39, "interface_energy_J_per_m2": 1.55, "rough_electron_barrier_at_the_opposite_face_eV": 0.63, "k_mesh": [4, 4, 1], "largest_force_eV_per_angstrom": 0.083, "relaxation_settled": true, "thickest_mixed_layer_angstrom": 0.0, "contact_atoms": 48, "contact_atoms_over_3.6_angstrom_from_the_semiconductors": 35, "structure_from_the_learned_potential": {"lattice_angstrom": [[6.377, 5.523, 0.0], [-7.971, 2.761, 0.0], [0.349, 0.769, 37.282]], "species": ["In", "In", "In", "In", "Rh", "Rh", "Rh", "Rh", "In", "In", "In", "In", "Rh", "Rh", "Ga", "Ga", "Ga", "Ga", "Ga", "Ga", "N", "N", "Ga", "N", "N", "N", "N", "N", "Ga", "Ga", "Ga", "Ga", "Ga", "Ga", "Ga", "N", "N", "N", "N", "N", "N", "N", "Ga", "Ga", "Ga", "Ga", "Ga", "Ga", "Ga", "N", "N", "N", "N", "N", "N", "N", "Ga", "Ga", "Ga", "Ga", "Ga", "Ga", "Ga", "N", "N", "N", "N", "N", "N", "N", "Ga", "Ga", "Ga", "Ga", "Ga", "Ga", "Ga", "N", "N", "N", "N", "N", "N", "N", "Ga", "Ga", "Ga", "Ga", "Ga", "Ga", "Ga", "N", "N", "N", "N", "N", "N", "N", "Ga", "Ga", "Ga", "Ga", "Ga", "Ga", "Ga", "N", "N", "N", "N", "N", "N", "N", "Ga", "Ga", "Ga", "Ga", "Ga", "Ga", "Ga", "N", "N", "N", "N", "N", "N", "N", "Ga", "Ga", "Ga", "Ga", "Ga", "Ga", "Ga", "N", "N", "N", "N", "N", "N", "N", "In", "In", "In", "Rh", "In", "In", "In", "Rh", "Rh", "Rh", "In", "In", "In", "In", "Rh", "Rh", "Rh", "Rh", "In", "In", "In", "In", "Rh", "Rh", "Rh", "Rh", "In", "In", "In", "In", "Rh", "Rh", "Rh", "Rh"], "cartesian_positions_angstrom": [[-5.166, 4.747, -15.628], [-1.927, 7.53, -15.594], [-1.133, 3.366, -15.581], [2.045, 6.142, -15.585], [-2.782, 5.221, -14.716], [-1.923, 1.059, -14.62], [-5.928, 2.466, -14.608], [1.259, 3.821, -14.554], [-0.533, 5.656, -13.522], [-3.332, 2.919, -13.475], [0.371, 1.502, -13.393], [3.734, 4.345, -13.405], [-5.049, 4.712, -12.803], [1.91, 6.175, -12.813], [-3.33, 5.471, -10.853], [-4.802, 2.795, -10.836], [1.682, 2.718, -10.772], [0.111, 5.561, -10.777], [3.114, 5.557, -10.706], [-1.569, 2.776, -10.435], [-1.633, 6.378, -10.214], [0.062, 3.683, -10.148], [-1.595, 8.256, -10.527], [1.58, 6.528, -9.968], [-1.603, 0.909, -10.079], [-3.18, 3.672, -10.054], [-6.393, 3.649, -10.005], [3.188, 3.729, -10.001], [-3.207, 3.688, -8.078], [-1.607, 6.401, -8.148], [3.19, 3.69, -8.076], [0.042, 3.688, -8.109], [1.59, 6.47, -8.043], [-6.369, 3.672, -8.059], [-1.608, 0.899, -8.05], [-1.601, 8.248, -7.494], [-1.578, 2.763, -7.51], [-0.013, 5.517, -7.487], [3.179, 5.527, -7.44], [-3.186, 5.52, -7.471], [1.597, 2.755, -7.46], [-4.778, 2.776, -7.428], [-4.779, 2.766, -5.477], [-3.185, 5.523, -5.504], [-1.587, 2.762, -5.513], [-0.007, 5.522, -5.509], [0.001, -0.013, -5.507], [1.594, 2.762, -5.496], [3.185, 5.523, -5.484], [-6.383, 3.681, -4.878], [3.191, 3.678, -4.877], [-3.178, 3.682, -4.879], [-1.596, 6.439, -4.879], [-1.589, 0.92, -4.887], [-0.001, 3.683, -4.883], [1.585, 6.441, -4.876], [-6.377, 3.682, -2.917], [3.188, 3.682, -2.917], [-3.188, 3.682, -2.917], [-1.594, 6.443, -2.917], [-1.594, 0.92, -2.917], [0.0, 3.682, -2.917], [1.594, 6.443, -2.917], [-4.783, 2.761, -2.277], [-3.188, 5.522, -2.277], [-1.594, 2.761, -2.277], [0.0, 5.522, -2.277], [0.0, 0.0, -2.277], [1.594, 2.761, -2.277], [3.188, 5.522, -2.277], [-4.783, 2.761, -0.32], [-3.188, 5.522, -0.32], [-1.594, 2.761, -0.32], [0.0, 5.522, -0.32], [0.0, 0.0, -0.32], [1.594, 2.761, -0.32], [3.188, 5.522, -0.32], [-6.377, 3.682, 0.32], [3.188, 3.682, 0.32], [-3.188, 3.682, 0.32], [-1.594, 6.443, 0.32], [-1.594, 0.92, 0.32], [0.0, 3.682, 0.32], [1.594, 6.443, 0.32], [-6.377, 3.682, 2.277], [3.188, 3.682, 2.277], [-3.188, 3.682, 2.277], [-1.594, 6.443, 2.277], [-1.594, 0.92, 2.277], [0.0, 3.682, 2.277], [1.594, 6.443, 2.277], [-4.783, 2.761, 2.917], [-3.188, 5.522, 2.917], [-1.594, 2.761, 2.917], [0.0, 5.522, 2.917], [0.0, 0.0, 2.917], [1.594, 2.761, 2.917], [3.188, 5.522, 2.917], [-4.782, 2.762, 4.866], [-3.189, 5.526, 4.866], [-1.592, 2.765, 4.866], [0.001, 5.527, 4.871], [0.001, 0.003, 4.867], [1.594, 2.763, 4.871], [3.191, 5.525, 4.871], [-6.376, 3.68, 5.507], [3.188, 3.682, 5.509], [-3.188, 3.684, 5.499], [-1.598, 6.446, 5.507], [-1.591, 0.926, 5.507], [-0.002, 3.686, 5.509], [1.597, 6.446, 5.51], [-3.188, 3.686, 7.445], [-1.584, 0.931, 7.459], [-1.604, 6.452, 7.459], [-6.376, 3.674, 7.459], [-0.008, 3.694, 7.463], [1.606, 6.45, 7.463], [3.186, 3.674, 7.463], [-0.002, 5.544, 8.086], [3.205, 5.518, 8.085], [1.579, 2.754, 8.086], [-3.19, 5.513, 8.102], [-4.771, 2.77, 8.102], [-0.0, 0.004, 8.103], [-1.605, 2.773, 8.102], [3.241, 5.513, 10.027], [-0.01, 5.58, 10.028], [1.556, 2.732, 10.028], [-4.746, 2.78, 10.059], [-3.195, 5.492, 10.059], [-1.62, 2.792, 10.06], [0.001, 0.006, 10.065], [1.639, 6.432, 10.62], [3.152, 3.658, 10.622], [-0.006, 3.735, 10.624], [-6.367, 3.647, 10.697], [-1.563, 0.955, 10.697], [-1.634, 6.46, 10.697], [-3.188, 3.687, 10.811], [2.049, 6.41, 12.738], [2.927, 3.318, 12.74], [-0.192, 4.103, 12.744], [-3.188, 3.684, 12.99], [-6.076, 3.279, 12.896], [-2.1, 6.392, 12.896], [-1.387, 1.395, 12.897], [0.813, 2.363, 14.492], [3.933, 5.056, 14.489], [0.042, 6.411, 14.489], [-0.0, 0.005, 15.498], [-3.878, 1.646, 15.461], [-4.607, 5.314, 15.461], [-1.069, 4.109, 15.471], [1.602, 4.614, 16.281], [-2.394, 6.021, 16.729], [-5.601, 3.216, 16.713], [-1.568, 1.831, 16.725], [-3.191, 3.689, 17.689], [0.842, 2.406, 17.521], [0.065, 6.37, 17.516], [3.882, 5.053, 17.542], [0.012, 0.012, 18.547], [-4.003, 1.379, 18.669], [3.177, 2.773, 18.681], [-0.779, 4.153, 18.654], [-5.614, 3.215, 19.655], [-1.579, 1.818, 19.619], [-2.373, 6.025, 19.628], [1.593, 4.614, 19.694], [3.99, 5.074, 20.643], [-0.001, 6.44, 20.688], [0.776, 2.311, 20.644], [-3.176, 3.687, 20.599]]}, "structure_relaxed_in_r2scan": {"lattice_angstrom": [[6.377, 5.523, 0.0], [-7.971, 2.761, 0.0], [0.27, 0.76, 37.314]], "species": ["In", "In", "In", "In", "Rh", "Rh", "Rh", "Rh", "In", "In", "In", "In", "Rh", "Rh", "Ga", "Ga", "Ga", "Ga", "Ga", "Ga", "N", "N", "Ga", "N", "N", "N", "N", "N", "Ga", "Ga", "Ga", "Ga", "Ga", "Ga", "Ga", "N", "N", "N", "N", "N", "N", "N", "Ga", "Ga", "Ga", "Ga", "Ga", "Ga", "Ga", "N", "N", "N", "N", "N", "N", "N", "Ga", "Ga", "Ga", "Ga", "Ga", "Ga", "Ga", "N", "N", "N", "N", "N", "N", "N", "Ga", "Ga", "Ga", "Ga", "Ga", "Ga", "Ga", "N", "N", "N", "N", "N", "N", "N", "Ga", "Ga", "Ga", "Ga", "Ga", "Ga", "Ga", "N", "N", "N", "N", "N", "N", "N", "Ga", "Ga", "Ga", "Ga", "Ga", "Ga", "Ga", "N", "N", "N", "N", "N", "N", "N", "Ga", "Ga", "Ga", "Ga", "Ga", "Ga", "Ga", "N", "N", "N", "N", "N", "N", "N", "Ga", "Ga", "Ga", "Ga", "Ga", "Ga", "Ga", "N", "N", "N", "N", "N", "N", "N", "In", "In", "In", "Rh", "In", "In", "In", "Rh", "Rh", "Rh", "In", "In", "In", "In", "Rh", "Rh", "Rh", "Rh", "In", "In", "In", "In", "Rh", "Rh", "Rh", "Rh", "In", "In", "In", "In", "Rh", "Rh", "Rh", "Rh"], "cartesian_positions_angstrom": [[-5.065, 4.761, -15.665], [-1.866, 7.539, -15.641], [-1.056, 3.375, -15.606], [2.148, 6.156, -15.64], [-2.685, 5.242, -14.762], [-1.832, 1.06, -14.64], [-5.85, 2.466, -14.7], [1.355, 3.846, -14.66], [-0.421, 5.664, -13.547], [-3.219, 2.958, -13.509], [0.48, 1.533, -13.461], [3.801, 4.339, -13.412], [-4.971, 4.696, -12.83], [2.027, 6.232, -12.883], [-3.367, 5.478, -10.875], [-4.802, 2.774, -10.882], [1.681, 2.703, -10.843], [0.098, 5.556, -10.831], [3.084, 5.554, -10.746], [-1.588, 2.772, -10.428], [-1.649, 6.372, -10.199], [0.052, 3.676, -10.158], [-1.606, 8.252, -10.437], [1.553, 6.519, -9.968], [-1.625, 0.906, -10.057], [-3.201, 3.676, -10.055], [-6.391, 3.646, -10.016], [3.156, 3.738, -10.004], [-3.218, 3.69, -8.095], [-1.615, 6.39, -8.16], [3.176, 3.698, -8.098], [0.04, 3.688, -8.14], [1.577, 6.472, -8.068], [-6.367, 3.677, -8.077], [-1.625, 0.902, -8.053], [-1.606, 8.248, -7.493], [-1.584, 2.769, -7.501], [-0.02, 5.512, -7.481], [3.166, 5.532, -7.43], [-3.2, 5.523, -7.467], [1.59, 2.758, -7.457], [-4.785, 2.778, -7.42], [-4.784, 2.767, -5.483], [-3.19, 5.524, -5.512], [-1.59, 2.765, -5.522], [-0.012, 5.519, -5.517], [-0.004, -0.014, -5.519], [1.588, 2.761, -5.505], [3.18, 5.523, -5.489], [-6.389, 3.68, -4.874], [3.186, 3.678, -4.871], [-3.181, 3.682, -4.874], [-1.598, 6.44, -4.874], [-1.592, 0.923, -4.882], [-0.004, 3.683, -4.876], [1.581, 6.441, -4.87], [-6.377, 3.682, -2.917], [3.188, 3.682, -2.917], [-3.188, 3.682, -2.917], [-1.594, 6.443, -2.917], [-1.594, 0.92, -2.917], [0.0, 3.682, -2.917], [1.594, 6.443, -2.917], [-4.783, 2.761, -2.277], [-3.188, 5.522, -2.277], [-1.594, 2.761, -2.277], [0.0, 5.522, -2.277], [0.0, 0.0, -2.277], [1.594, 2.761, -2.277], [3.188, 5.522, -2.277], [-4.783, 2.761, -0.32], [-3.188, 5.522, -0.32], [-1.594, 2.761, -0.32], [0.0, 5.522, -0.32], [0.0, 0.0, -0.32], [1.594, 2.761, -0.32], [3.188, 5.522, -0.32], [-6.377, 3.682, 0.32], [3.188, 3.682, 0.32], [-3.188, 3.682, 0.32], [-1.594, 6.443, 0.32], [-1.594, 0.92, 0.32], [0.0, 3.682, 0.32], [1.594, 6.443, 0.32], [-6.377, 3.682, 2.277], [3.188, 3.682, 2.277], [-3.188, 3.682, 2.277], [-1.594, 6.443, 2.277], [-1.594, 0.92, 2.277], [0.0, 3.682, 2.277], [1.594, 6.443, 2.277], [-4.783, 2.761, 2.917], [-3.188, 5.522, 2.917], [-1.594, 2.761, 2.917], [0.0, 5.522, 2.917], [0.0, 0.0, 2.917], [1.594, 2.761, 2.917], [3.188, 5.522, 2.917], [-4.78, 2.762, 4.874], [-3.188, 5.526, 4.873], [-1.59, 2.765, 4.874], [0.002, 5.527, 4.878], [0.003, 0.002, 4.875], [1.595, 2.762, 4.878], [3.192, 5.524, 4.878], [-6.373, 3.681, 5.502], [3.19, 3.682, 5.505], [-3.186, 3.685, 5.494], [-1.596, 6.446, 5.502], [-1.589, 0.926, 5.501], [0.001, 3.687, 5.506], [1.6, 6.446, 5.505], [-3.184, 3.687, 7.449], [-1.58, 0.93, 7.462], [-1.6, 6.454, 7.465], [-6.372, 3.675, 7.464], [-0.003, 3.695, 7.469], [1.61, 6.45, 7.469], [3.189, 3.675, 7.468], [0.003, 5.547, 8.081], [3.21, 5.519, 8.079], [1.584, 2.755, 8.08], [-3.187, 5.516, 8.095], [-4.766, 2.77, 8.094], [0.005, 0.005, 8.097], [-1.598, 2.773, 8.091], [3.247, 5.512, 10.035], [-0.006, 5.58, 10.038], [1.561, 2.729, 10.038], [-4.743, 2.776, 10.065], [-3.19, 5.495, 10.066], [-1.61, 2.788, 10.061], [0.007, 0.006, 10.074], [1.648, 6.43, 10.62], [3.157, 3.658, 10.624], [-0.001, 3.734, 10.618], [-6.356, 3.646, 10.694], [-1.559, 0.957, 10.696], [-1.632, 6.46, 10.696], [-3.177, 3.687, 10.77], [2.052, 6.399, 12.743], [2.903, 3.34, 12.745], [-0.23, 4.11, 12.738], [-3.169, 3.69, 12.963], [-6.055, 3.278, 12.911], [-2.104, 6.421, 12.91], [-1.373, 1.382, 12.911], [0.818, 2.393, 14.464], [3.921, 5.052, 14.491], [0.05, 6.381, 14.471], [0.019, 0.015, 15.476], [-3.886, 1.678, 15.454], [-4.592, 5.265, 15.432], [-1.066, 4.106, 15.485], [1.607, 4.606, 16.304], [-2.402, 6.038, 16.704], [-5.617, 3.215, 16.737], [-1.566, 1.815, 16.713], [-3.202, 3.69, 17.671], [0.839, 2.396, 17.518], [0.058, 6.375, 17.501], [3.887, 5.053, 17.543], [0.012, 0.007, 18.564], [-4.003, 1.384, 18.669], [3.179, 2.769, 18.688], [-0.795, 4.152, 18.61], [-5.617, 3.215, 19.661], [-1.571, 1.828, 19.607], [-2.362, 6.019, 19.624], [1.574, 4.612, 19.665], [3.98, 5.073, 20.598], [0.006, 6.435, 20.694], [0.777, 2.321, 20.644], [-3.169, 3.686, 20.604]]}}], "notes_on_the_results": {"notes": ["the search could add or remove atoms at the chemical potentials given, as if from a reservoir, and the interface energy includes what that gained; had the two crystals been their only source, with pure elements left over, the same cells would give 1.82 J/m², or less if those elements reacted in turn"]}, "run_times": ["structure search with the learned potential PET-MAD (174 atoms): 465 s on 16 vCPUs (Intel Xeon).", "r²SCAN relaxation in our DFT code (174 atoms): 259 s on 16 vCPUs (AMD EPYC).", "r²SCAN single point in our DFT code (174 atoms): 997 s on 16 vCPUs (AMD EPYC)."]}